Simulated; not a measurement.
{"formula": "TlCdTeCl", "space_group": "P3m1", "property": "refractive index and optical absorption", "method": {"name": "r²SCAN with spin–orbit coupling, by independent particles, with the shift that would give HSE06's gap without the coupling, and without excitons, local fields or phonons", "program": "dft", "known_error": "In our tests it missed 15 measured gaps of compounds of Tl, Pb or Bi by 0.4 eV on average, mostly too low, and eight refractive indices were 4% too high."}, "notes": ["Each transition is smeared by 0.1 eV, which limits how well an onset is placed.", "Local fields would lower the index and the absorption most for light polarised perpendicular to its layers. In our tests on four layered semiconductors, that index less the one within the layers was 0.2 to 0.6 too high, so a large birefringence may be half the real one, and a small one many times too small or of the wrong sign.", "In our tests on five halides of Tl or Pb, HSE06's gap with the coupling was 0.4 to 1.0 eV narrower than the measured one.", "The remaining notes are on the crystal's structure and ground state.", "Without spin–orbit coupling, the gap in r²SCAN+rVV10 of a halide of Tl or Pb is typically about 10% too narrow.", "With spin–orbit coupling a gap in r²SCAN+rVV10 is usually too narrow, so it needn't be nearer the real one than the gap without."], "structure": {"cell": {"a": 4.585, "c": 7.486}, "sites": [["Tl", "1a", 0, 0, 0], ["Cd", "1b", "1/3", "2/3", 0.4475], ["Te", "1c", "2/3", "1/3", 0.318], ["Cl", "1b", "1/3", "2/3", 0.7881]], "relaxed_in": "r²SCAN+rVV10", "starting_structure": "a calculated one from the Alexandria database"}, "values": {"refractive_index_at_long_wavelengths": 2.47, "electronic_permittivity": 6.12, "refractive_index_at_589_nm": 2.83, "refractive_index_at_589_nm_by_polarisation": {"across c": 2.98, "along c": 2.5}, "birefringence_at_long_wavelengths": 0.24, "birefringence_at_589_nm": 0.479, "abbe_number": null, "onset_of_direct_absorption_at_1_per_μm_eV": 2.21, "onset_above_band_gap_eV": 0.02, "onset_of_direct_absorption_at_10_per_μm_eV": 2.91, "direct_absorption_at_589_nm_per_μm": 0, "efficiency_of_an_ideal_solar_cell_0.5_μm_thick_by_direct_absorption_percent": 17.8}, "ground_state": {"method": "r²SCAN+rVV10", "program": "dft", "energy_above_hull_meV_per_atom": 63, "magnetic_order": "none"}, "notes_on_the_results": {"notes": ["Every transition is moved up by 0.34 eV, which without the coupling would make the least direct gap 2.52 eV, as in HSE06. The coupling narrows r²SCAN's least direct gap by 0.31 eV, to 1.87 eV, which the shift makes 2.21 eV. It narrows r²SCAN's band gap by 0.25 eV, and the same change turns the 2.45 eV in HSE06 into 2.19 eV.", "Some polarisation reaches 1 per μm at 2.21 eV, and at 2.49 eV all of them do, a spread of 0.29 eV. By axis, it is first reached at 2.21 eV across c and 2.49 eV along c.", "Up to 9 eV, the mean ε₂, smoothed by 0.1 eV, has peaks of 8.4 at 3.9 eV and 7.8 at 5.8 eV.", "The mean index rises by 0.2426 from 656 to 486 nm, for an Abbe number of 7.6, which doesn't count, since the crystal absorbs at or near those wavelengths.", "Sunlight (AM1.5G) offers 10.8 mA/cm² above the band gap of 2.19 eV, of which a film 500 nm thick on a mirror, with no reflection at its front, absorbs 10.2. With only the radiative loss of a perfect absorber with that gap, a film's efficiency would be 17.8%.", "Without the coupling, by the same functional and shift, absorption would reach 1 per μm at 2.52 eV, which is 0.07 eV above its band gap of 2.45 eV; the spread between polarisations would be 0.11 eV; the index at 589 nm would be 2.70; a film's efficiency would be 11.6%."]}, "run_times": {"this_property": ["r²SCAN single point, 2 runs (4 atoms): 10 s (75 k-points) and 18 s (320 k-points) on 4 vCPUs (Intel Xeon).", "r²SCAN single point with band energies, 3 runs (4 atoms, 75 k-points): from 4 s (bands at 18 k-points) to 12 s (bands at 11 k-points) on 4 vCPUs (Intel Xeon), summing to 22 s.", "HSE06 single point with band energies (4 atoms, 75 k-points, bands at 5 k-points): 18 s on 16 vCPUs (Intel Xeon).", "r²SCAN+SOC single point with band energies (4 atoms, 75 k-points, with a search for the band edges over many further k-points): 9 s on 16 vCPUs (Intel Xeon).", "r²SCAN+SOC single point with independent-particle optics (4 atoms, 144 k-points, 18,000-point k-mesh for the optics, 106 bands): 11 min on 16 vCPUs (Intel Xeon).", "r²SCAN single point with independent-particle optics (4 atoms, 144 k-points, 18,000-point k-mesh for the optics, 53 bands): 1.7 min on 16 vCPUs (Intel Xeon).", "r²SCAN single point with independent-particle optics (4 atoms, 144 k-points, 53 bands, k·p interpolation between the k-points): 56 s on 4 vCPUs (Intel Xeon).", "Together these used 3.5 vCPU-hours."]}}